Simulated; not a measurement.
{"formula": "InMo4O6", "space_group": "P4/mbm", "property": "magnetic ground state among collinear orders", "method": {"name": "r²SCAN+U (U = 2.7 eV on Mo)", "program": "our DFT code", "known_error": "On oxides and halides with a U in our tests, it told rightly whether a magnet has a net moment or is an antiferromagnet in 158 of 184, missed measured ordered moments by 0.3 μB on average, and gave an order to 10 of 11 that really have none. Its competing phases and elements may have used any of our builds. Put on one zero, their energies agreed within 0.13 meV per atom in nine of ten, but about one magnetic run in fifty ended in another state."}, "notes": ["The moments are spins alone, and a site's is that within a sphere whose radius is about 0.4 of its atom's shortest bond. That holds only a third to three quarters of a 4d or 5d ion's spin.", "A label such as Mo1 counts that element's sites, in the structure's order.", "In r²SCAN+U, our DFT code puts Mo₂O₃, of which our lists have no measured sample, 0.2 eV per Mo below a mixture of Mo and MoO₂, with the metal at its fitted energy. VASP, whose U acts on other orbitals, puts it 0.1 eV above. So the energy of a reaction in which trivalent Mo changes its valence is unsure by a few tenths of an eV per Mo, which can bear on the energy above the hull."], "caution": "Some of these results are doubtful; see the notes after them.", "values": {"magnetic_order": "antiferromagnetic", "kind_of_order_is_decided_in_this_method": true, "net_moment_μB_per_formula_unit": 0.0, "site_moments_μB": {"Mo1": [1.16, -1.16, 1.12, -1.12], "Mo2": [1.33, -1.33, 1.29, -1.29]}, "list_of_orders": [{"order": "spins opposed in all of the Mo1–Mo1 pairs at 2.82 Å, half of the Mo1–Mo2 pairs at 2.90 Å, half at 3.76 Å, none of the Mo2–Mo2 pairs at 4.13 Å, all at 5.28 Å and none at 7.47 Å", "energy_meV_per_magnetic_atom": -45}, {"order": "the ground state's order (spins opposed in all of the Mo1–Mo1 pairs at 2.82 Å, half of the Mo1–Mo2 pairs at 2.90 Å, half at 3.76 Å, none of the Mo2–Mo2 pairs at 4.13 Å, half at 5.28 Å and all at 7.47 Å)", "energy_meV_per_magnetic_atom": -45}, {"order": "spins opposed in all of the Mo1–Mo1 pairs at 2.82 Å, half of the Mo1–Mo2 pairs at 2.90 Å, half at 3.76 Å, none of the Mo2–Mo2 pairs at 4.13 Å, none at 5.28 Å and none at 7.47 Å", "energy_meV_per_magnetic_atom": -45}, {"order": "spins opposed in none of the Mo1–Mo1 pairs at 2.82 Å, all of the Mo1–Mo2 pairs at 2.90 Å, all at 3.76 Å, none of the Mo2–Mo2 pairs at 4.13 Å, none at 5.28 Å and none at 7.47 Å", "energy_meV_per_magnetic_atom": 0}]}, "structure": {"cell": {"a": 9.75, "c": 3.051}, "sites": [["In", "2a", 0, 0, 0], ["Mo", "4g", 0.1036, 0.6036, 0], ["Mo", "4h", 0.3488, 0.8488, 0.5], ["O", "4h", 0.2014, 0.7014, 0.5], ["O", "8i", 0.0457, 0.2452, 0]], "relaxed_in": "r²SCAN+U (U = 2.7 eV on Mo)", "starting_structure": "a calculated one from the Open Quantum Materials Database"}, "ground_state": {"method": "r²SCAN+U", "program": "our DFT code", "energy_above_hull_meV_per_atom": 279}, "notes_on_the_results": {"notes": ["By their coarse meshes of k-points, the list's energies can be several meV off.", "In r²SCAN the crystal comes out with no moments instead.", "The lowest calculated mixture of competing phases rests on the fitted energy of Mo, with which that metal's compounds are usually off by 0.1 eV for each of its atoms, and seldom by over 0.3. Alloys and other metal-rich compounds of Mo are left out in r²SCAN+U, and one of them might lower the mixture.", "Spins are opposed in all of the Mo1–Mo1 pairs at 2.86 Å and in half of the Mo1–Mo2 pairs at 2.95 Å.", "This is the lowest state found from 47 collinear starts. The list's distances and energies, per Mo, are from rougher runs with fewer k-points, on the structure to which parallel spins first relaxed. With the two compared states relaxed and with the full k-points, this state lies 22 meV per Mo below the state that parallel spins led to. The order that is lowest in the list has no final run to set against this one, so the pattern of the opposed spins is in doubt. Some spins of a parallel start turned over by themselves, so there is no relaxed parallel state to compare with. The list leaves out further states, from −25 up.", "The state that parallel spins led to gains 83 meV per Mo in another structure, to which an opposed order led, and the comparison allows for that.", "In its magnetic order, a distortion strains the crystal by up to 0.6% and shifts atoms by up to 0.07 Å, which is averaged out in the structure that is given. Before that averaging, half of Mo1 has 4 O (1 at 2.00, 1 at 2.05 and 2 at 2.08 Å) and half has 4 O (1 at 2.01, 2 at 2.07 and 1 at 2.09 Å); half of Mo2 has 5 O (1 at 2.05, 2 at 2.08 and 2 at 2.12 Å) and half has 5 O (1 at 2.01, 2 at 2.09 and 2 at 2.11 Å).", "The electrons with a U may settle in several states, and this is the lowest that a search found in this cell.", "A U works against bonds between atoms of Mo or W, and favours moments in their place. In our tests the U stretched the Mo–Mo pairs of four halides 0.6 to 0.7 Å beyond their measured lengths, which r²SCAN alone missed by 0.2 to 0.3. It stretched two other crystals' by 0.2, and left several as they were. In this crystal, atoms of Mo or W have moments, and their polyhedra share edges or faces. Not all such neighbours really bond. But if these do, their moments, their couplings and the gap may be false, and a form with shorter bonds may be more stable. An oxide may also seem much more stable than it is: of 36 with such moments, the U lowered the energy above the hull in 28, and by over 100 meV per atom in 11.", "The crystal comes out as a metal with its U, which suits insulators: a U favours moments, and an order of charges or orbitals that would open a gap can be missed."]}}